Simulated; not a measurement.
{"formula": "LaPt2Cu3", "space_group": "Cmmm", "property": "surface energy and work function", "of": {"face": "(0 0 1)", "termination": "half a plane of LaCu2, with Pt2Cu at 2.03 Å beneath it as cut"}, "method": {"name": "r²SCAN on a slab", "program": "dft", "known_error": "In our r²SCAN tests, work functions were 0.2 eV too low on average and up to 0.7 (37 faces of 16 crystals), and five elements' mean surface energies within 21% of measurement; compounds' are untested."}, "notes": ["The surface stress is rough: in our test on one face of a metal, it went from 0.8 to 1.9 N/m with the mesh and the thickness.", "The cut leaves half of one plane on each side, and a face that ends in a whole plane can have very different values.", "The cut breaks 20.5 La–Cu (3.01 to 3.44 Å), 16.4 La–Pt (3.30 Å), 16.4 Pt–Cu (2.59 Å) and 8.2 Cu–Cu (2.45 Å) bonds per nm², for the two new faces together.", "The slab is bare and stoichiometric. A learned potential (PET-OMat) chose its cut and starting positions, from which r²SCAN relaxed it. A reconstruction may have been missed, and no other thickness was tried.", "The values leave out spin–orbit coupling."], "structure": {"cell": {"a": 5.553, "b": 8.772, "c": 4.068}, "sites": [["La", "2a", 0, 0, 0], ["Pt", "4f", 0.25, 0.25, 0.5], ["Cu", "2c", 0.5, 0, 0.5], ["Cu", "4i", 0, 0.3433, 0]], "relaxed_in": "r²SCAN", "starting_structure": "a guess, made by putting other elements into another crystal's structure, and relaxing or resizing it with learned potentials", "slab": {"atoms": 48, "thickness_A": 16.3, "surface_cell": {"a": 5.19, "b": 9.41, "gamma": 94.6}}}, "values": {"surface_energy_J_per_m2": 1.77, "work_function_eV": 3.42, "tensile_surface_stress_averaged_over_directions_N_per_m": 1.6, "outer_atoms_move_out_from_slab_middle_A": {"La": -0.4, "Cu": -0.06}}, "ground_state": {"method": "r²SCAN", "program": "dft", "energy_above_hull_meV_per_atom": 0, "magnetic_order": "none"}, "notes_on_the_results": {"notes": ["Another cut of this face gives 1.63 J/m², as the mean of its two sides."]}, "run_times": {"this_property": ["The learned potential PET-OMat, first guess at the structure, which DFT may not use (6 atoms): 13 s on 4 vCPUs (AMD EPYC).", "The learned potential PET-OMat, screening and relaxations of candidate slabs, 4 runs (at most 112 atoms): from 42 s (1 face) to 1.9 min (12 faces) on 16 vCPUs, summing to 4.3 min.", "r²SCAN relaxation in a fixed cell, 5 runs (cell with vacuum): from 33 s (24 atoms, 49 k-points, 4 steps) to 4.2 min (48 atoms, 28 k-points, 5 steps) on 16 vCPUs (Intel Xeon), summing to 9.2 min.", "r²SCAN single point, 9 runs: from 24 s (6 atoms, 2,156 k-points) to 4.8 min (48 atoms, 66 k-points, cell with vacuum) on 16 vCPUs (Intel Xeon), summing to 13 min.", "r²SCAN single point (6 atoms, 1,936 k-points): 25 s on 4 vCPUs (Intel Xeon).", "Together these used 7.1 vCPU-hours.", "These runs were for 5 cuts of its faces together."]}}